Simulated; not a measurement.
{"series": "The residual resistivity of metals with Ir on sites of the host, about 12 for each 100 of all the crystal's sites", "what_changes": "the host", "about": "These values are gathered from the members' own records, and the series may have further members that aren't given here. A pair of members is compared in the methods that have both. The methods disagree on it if two put it in opposite orders, each by more than any stated margin, and it's otherwise too close to tell if one is within that margin. Signs are counted likewise. A percentage is null where the mean size is within the margin. Agreement between methods doesn't show that they're right.", "quantities": [{"quantity": "the residual resistivity, in µΩ·cm", "methods_and_checks": ["The Kubo–Greenwood formula on plane-wave DFT in VASP, with our own extrapolation from an added scattering rate η to none, in three random supercells of about 200 sites, with their atoms at rest after relaxations by a learned potential and then PBEsol. The cells' scatter leaves a value unsure by several per cent or more, in all the methods alike, so close members' order is unsure. We didn't calculate whether a crystal would hold so much disorder. We compared about 680 of our results with about 3 defects for each 100 sites, in PBEsol, with the dilute limit by another method and program, which they needn't match exactly. In hosts with ample carriers, about 530 defects with no spin gave a median of 0.99 times that limit, with four fifths between 0.78 and 1.22 times, and all between 0.3 and 2.5. Another 70 weak scatterers, whose limit is under 5 µΩ·cm, gave 0.8 to 2.3 times, and 34 that were run with spin 0.2 to 1.9. In semimetals and other hosts with few carriers, 46 gave 0.1 to 3.3 times. That leaves out the cases that we call unresolved and ten whose guests lay in another place, and no larger amount was compared. The functionals share these errors, so their spread is no bound on them. This method narrowly passed its lab check on crystals. r²SCAN (or PBEsol, for three with moments) was off by a factor of 1.32 on average, where our limit for passing is 1.35, against the measured residual resistivities of 21 crystals with 2 to 26% of vacancies or solutes. It gave 0.6 to 1.3 times the measured value, but 3.5 times for one nitride whose perfect crystal is unstable. It put in the right order all ten pairs that differ only in amount, and whose measured values differ by over 20%. None had interstitials or exchanged atoms, and none was of NiAl, TiN, Ru, Mo, Rh or Ir."], "members": [{"member": "Cu (fcc), with 12.0 for each 100 of all its sites", "r²SCAN": 68.3, "PBEsol": 69.4, "LDA": 69.0}, {"member": "Al (fcc), with 12.0 for each 100 of all its sites", "r²SCAN": 58.4, "PBEsol": 55.8, "LDA": 55.0}, {"member": "Mo (bcc), with 12.0 for each 100 of all its sites", "r²SCAN": 40.2, "PBEsol": 39.6, "LDA": 39.2}, {"member": "Ta (bcc), with 12.0 for each 100 of all its sites", "r²SCAN": 31.4, "PBEsol": 29.8, "LDA": 28.6}, {"member": "W (bcc), with 12.0 for each 100 of all its sites", "r²SCAN": 55.7, "PBEsol": 51.7, "LDA": 49.2}], "agreement": {"margin": 2.0, "all methods": {"on_each_member's_sign": {"agree": 5, "disagree": 0}, "on_each_pair's_order": {"agree": 10, "disagree": 0}}, "PBEsol against r²SCAN": {"on_each_member's_sign": {"agree": 5, "disagree": 0}, "on_each_pair's_order": {"agree": 10, "disagree": 0}, "mean_difference": -1.54, "mean_absolute_difference_as_percent_of_the_mean_size": 3.9, "mean_absolute_difference_in_changes_between_members_as_percent_of_their_mean_size": 13.3}, "LDA against r²SCAN": {"on_each_member's_sign": {"agree": 5, "disagree": 0}, "on_each_pair's_order": {"agree": 10, "disagree": 0}, "mean_difference": -2.6, "mean_absolute_difference_as_percent_of_the_mean_size": 5.7, "mean_absolute_difference_in_changes_between_members_as_percent_of_their_mean_size": 18.3}}}]}